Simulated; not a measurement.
{"formula": "LaNiZnSn2", "space_group": "P4/nmm", "property": "relaxed structure and formation energy", "method": {"name": "r²SCAN", "program": "dft", "known_error": "On alloys and other crystals with few anions or none in our tests, it missed measured formation enthalpies by 0.05 eV per atom and volumes by 1.5% on average. Its competing phases and elements may have used one too. Put on one zero, their energies agreed within 0.13 meV per atom in nine of ten, but about one magnetic run in fifty ended in another state."}, "notes": ["A learned potential took the relaxation's first steps, and DFT finished it. No distortion of lower symmetry was looked for, except any that an order of spins or orbitals brings, so the crystal may be unstable against one.", "The values with spin–orbit coupling rest on a further run, with no atom moved. All the others leave it out.", "The hull is built from a list of measured and predicted phases of these elements, in the same method. Most of those were relaxed by a learned potential and then loosely by DFT, which in a few left the potential's cell as it was.", "In our tests the cohesive energies of 22 transition metals missed by 0.4 eV per atom on average, and a compound carries its elements' errors in proportion.", "The states at the Fermi level are averaged over about 0.1 eV.", "A label such as Sn1 counts that element's sites, in the structure's order.", "Our list of phases has no other structure of this formula, so none was compared.", "r²SCAN puts grey tin, the reference for Sn, about 0.1 eV per atom too far below white tin, the metal (against the real difference in Mehl et al., arXiv:2010.07168). So a metal's formation energy can be about 0.1 eV too high for each Sn atom, as our fit to measured intermetallics also finds, with a wide scatter. That changes its energy above the hull only where elemental Sn is a competing phase."], "structure": {"origin_choice": 2, "cell": {"a": 4.503, "c": 10.64}, "sites": [["La", "2c", 0.25, 0.25, 0.2581], ["Ni", "2c", 0.25, 0.25, 0.6169], ["Zn", "2a", 0.75, 0.25, 0], ["Sn", "2b", 0.75, 0.25, 0.5], ["Sn", "2c", 0.25, 0.25, 0.8519]], "relaxed_in": "r²SCAN", "before_relaxation": {"source": "a guess, made by putting other elements into another crystal's structure, and relaxing or resizing it with learned potentials", "space_group": "P4/nmm", "origin_choice": 2, "cell": {"a": 4.48, "c": 10.762}, "sites": [["La", "2c", 0.25, 0.25, 0.2602], ["Ni", "2c", 0.25, 0.25, 0.6193], ["Zn", "2a", 0.75, 0.25, 0], ["Sn", "2b", 0.75, 0.25, 0.5], ["Sn", "2c", 0.25, 0.25, 0.8516]]}}, "values": {"formation_energy_eV_per_atom": -0.585, "energy_above_hull_meV_per_atom": 1, "cohesive_energy_eV_per_atom": 3.9, "band_gap_eV": 0.0, "states_at_fermi_level_per_eV_per_atom": 0.37, "unenhanced_sommerfeld_coefficient_mJ_per_K2_per_mol_of_atoms": 0.87, "density_g_per_cm3": 7.7, "volume_Å3_per_atom": 21.58, "magnetic_order": "none", "formation_energy_with_spin_orbit_eV_per_atom": -0.585, "band_gap_with_spin_orbit_eV": 0.0, "states_at_fermi_level_with_spin_orbit_per_eV_per_atom": 0.37, "dimensions_of_bonding": 3, "is_polar": false, "nearest_neighbours_Å": {"Ni–Sn": 2.5, "Zn–Sn": 2.75, "La–Sn": 3.39}, "neighbours": {"La": "8 Sn (4 at 3.39 and 4 at 3.42 Å), 4 Ni at 3.45 Å and 4 Zn at 3.55 Å", "Ni": "5 Sn (1 at 2.50 and 4 at 2.57 Å) and 4 La at 3.45 Å", "Zn": "4 Sn at 2.75 Å, 4 Zn at 3.18 Å and 4 La at 3.55 Å", "Sn1": "4 Ni at 2.57 Å, 4 Sn at 3.18 Å and 4 La at 3.42 Å", "Sn2": "1 Ni at 2.50 Å, 4 Zn at 2.75 Å and 4 La at 3.39 Å"}, "lowest_mixture_of_other_formulas": [{"formula": "LaNiSn2", "space_group": "Cmcm", "share_of_atoms": 0.6, "formation_energy_eV_per_atom": -0.698, "structure_is_from": "the Materials Project"}, {"formula": "LaNiZn12", "space_group": "Fm-3c", "share_of_atoms": 0.233, "formation_energy_eV_per_atom": -0.299, "structure_is_by_analogy": true}, {"formula": "LaNiSn3", "space_group": "Cmmm", "share_of_atoms": 0.167, "formation_energy_eV_per_atom": -0.586, "structure_is_from": "OQMD"}], "energy_above_that_mixture_meV_per_atom": 1}, "notes_on_the_results": {"notes": ["The formation energy is relative to double hcp La, ferromagnetic fcc Ni, hcp Zn and grey Sn.", "The relaxed crystal is itself among the listed phases, one built by analogy with a form of LaNiCuSn₂.", "No lower state came from starting with parallel or opposed spins."]}, "run_times": {"relaxation_and_ground_state": ["The learned potential PET-OMat, first guess at the structure, which DFT may not use (10 atoms): 9 s on 4 vCPUs (AMD EPYC).", "r²SCAN single point, 9 runs: from 12 s (10 atoms, 144 k-points, light settings) to 33 s (10 atoms, 144 k-points, spin-polarised, light settings) on 4 vCPUs (AMD EPYC), summing to 3.4 min.", "r²SCAN single point, 2 runs (20 atoms, 72 k-points, spin-polarised, light settings): 15 to 17 s each on 16 vCPUs (AMD EPYC).", "r²SCAN relaxation (10 atoms, 196 k-points, 5 steps): 12 s on 16 vCPUs (AMD EPYC).", "r²SCAN single point with band energies (10 atoms, 196 k-points, bands at 121 k-points): 13 s on 16 vCPUs (AMD EPYC).", "r²SCAN single point with density of states (10 atoms, 147 k-points, 1,176-point k-mesh for the density of states): 12 s on 16 vCPUs (AMD EPYC).", "r²SCAN+SOC single point with density of states (10 atoms, 147 k-points, 1,176-point k-mesh for the density of states): 33 s on 16 vCPUs (AMD EPYC).", "Together these used 41 vCPU-minutes."]}}